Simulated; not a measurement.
{"formula": "CsCdBr3", "space_group": "Pm-3m", "property": "spin–orbit splittings at the band edges", "method": {"name": "r²SCAN with spin–orbit coupling", "program": "dft", "known_error": "In our tests on 11 semiconductors with no atom heavier than tellurium, r²SCAN's split-off energies were typically 5% under the measured ones (in Carrier and Wei, arXiv:cond-mat/0403409), while its gaps are usually too narrow, and its spin splittings have had only one test against measurement (Sakano et al., arXiv:1205.3005)."}, "notes": ["The bands, and so the gap, were made self-consistent with spin–orbit coupling, with no atom moved.", "The crystal has an inversion, which with time reversal keeps every level twofold, so no band's spins are split.", "The remaining notes are on the crystal's structure and ground state.", "A real form can lie above another if it is made at high pressure or temperature. DFT can also misrank two forms, as r²SCAN puts rutile above anatase, and hcp Co above bcc.", "The gap of a halide in r²SCAN+rVV10 is typically 25 to 35% too narrow, by our tests."], "caution": "The crystal's structure or ground state is in some doubt; see the notes after the results.", "structure": {"cell": {"a": 5.494}, "sites": [["Cs", "1a", 0, 0, 0], ["Cd", "1b", 0.5, 0.5, 0.5], ["Br", "3c", 0, 0.5, 0.5]], "relaxed_in": "r²SCAN+rVV10", "starting_structure": "a calculated one from the Materials Project"}, "values": {"r²SCAN_gap_without_the_coupling_eV": 1.47, "r²SCAN_gap_with_the_coupling_eV": 1.33, "valence_top_at": "R", "conduction_bottom_at": "Γ", "valence_spin_splitting_meV": 0, "valence_spin_splitting_coefficient_α_eV_Å": 0, "conduction_spin_splitting_meV": 0, "conduction_spin_splitting_coefficient_α_eV_Å": 0}, "measured": ["Measured on CsCdBr3 (P63/mmc): optical gap 4.1 eV (experimental value quoted from earlier work)."], "ground_state": {"method": "r²SCAN+rVV10", "program": "dft", "energy_above_hull_meV_per_atom": 18, "magnetic_order": "none"}, "notes_on_the_results": {"notes": ["Without the coupling, neither edge is a threefold level that lies clear of the other bands, so no split-off energy is given.", "The remaining notes are on the crystal's structure and ground state.", "The crystal lies 18 meV per atom above another structure of this formula, one from the Materials Project in space group P6_3/mmc."]}, "run_times": {"this_property": ["r²SCAN single point, 2 runs (5 atoms): 6 s (54 k-points) and 7 s (256 k-points) on 4 vCPUs (AMD EPYC).", "r²SCAN single point with band energies, 2 runs (5 atoms, 54 k-points): 6 s (bands at 10 k-points) and 7 s (bands at 36 k-points) on 4 vCPUs (AMD EPYC).", "r²SCAN+SOC single point with band energies (5 atoms, 54 k-points, with a search for the band edges over many further k-points): 7 s on 16 vCPUs (AMD EPYC).", "Together these used 3.6 vCPU-minutes."]}}